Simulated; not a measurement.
{"formula": "Al2O3", "space_group": "R-3c", "property": "a dopant's or impurity's charge states, levels and formation energy", "of": {"defect": "Au on Al's site"}, "series": ["Guests on Al's site in Al2O3 (R-3c)", "Au on Al's site in different crystals"], "results": {"r²SCAN": {"method": {"name": "r²SCAN supercell at one k-point, searched from several starting structures in PBEsol, corrected for its size, and set against HSE06's band edges", "program": "VASP 6.6.1 for the supercells and the alignment of the band edges, and our DFT code for the host's permittivities, gap in HSE06 and competing phases, with our own scripts for the search, the relaxations and the size correction", "known_error": "As it's run here, against 33 measured levels of 4d and 5d metals on a site (21 in Si or Ge), this method was 0.18 eV off on average, or 14% of the gap (35% at worst), and mostly too high, where guessing mid-gap is 26% off. Any that it didn't find in the gap (5) count as at its edge. That passed our mark. The tests of the method as it's run here weren't blind: the calculation, and our rules for which values count, were refined after results on those cases had been seen, though nothing was fitted to them. Formation energies were checked only for 8 interstitial 3d metals in Si, and were 0.43 eV (16%) from measured ones on average, and mostly too low.", "formation_energies": "They are VASP's, and aren't shifted to our DFT code's, since no repeat in that code gave one. Only one of the host's elements is set by our DFT code's formation energy of the host. VASP's PAW files here are lighter, and on 247 binary compounds such files' formation energies differed from our DFT code's by 2% on average, but by up to 0.6 eV an ion in oxides."}, "values": {"stable_charges": null, "transition_levels": null, "formation_energy_with_fermi_level_at_valence_band_top_eV": null, "formation_energy_with_fermi_level_in_mid_gap_eV": null}}, "HSE06": {"method": {"name": "HSE06 supercell at one k-point, with the atoms relaxed from where r²SCAN left them after a search in PBEsol, and corrected for its size", "program": "Our DFT code, after the semilocal runs in VASP 6.6.1, with our own scripts for the search, the relaxations and the size correction", "known_error": "As it's run here, against 33 measured levels of 4d and 5d metals on a site (21 in Si or Ge), this method was 0.12 eV off on average, or 10% of the gap (32% at worst), and mostly too high, where guessing mid-gap is 26% off. Any that it didn't find in the gap (6) count as at its edge. That passed our mark. The tests of the method as it's run here weren't blind: the calculation, and our rules for which values count, were refined after results on those cases had been seen, though nothing was fitted to them."}, "values": {"stable_charges": null, "transition_levels": null}}, "DD-RSH-CAM": {"method": {"name": "DD-RSH-CAM supercell at one k-point, with the atoms relaxed from where r²SCAN left them after a search in PBEsol, and corrected for its size", "program": "Our DFT code, after the semilocal runs in VASP 6.6.1, with our own scripts for the search, the relaxations and the size correction", "known_error": "As it's run here, against 31 measured levels of 4d and 5d metals on a site (21 in Si or Ge), this method was 0.17 eV off on average, or 13% of the gap (32% at worst), and mostly too high, where guessing mid-gap is 25% off. Any that it didn't find in the gap (6) count as at its edge. That passed our mark. It gave no value for 2 more. The tests of the method as it's run here weren't blind: the calculation, and our rules for which values count, were refined after results on those cases had been seen, though nothing was fitted to them."}, "values": {"stable_charges": null, "transition_levels": null}}}, "explaining_quantities": {"about": "These are for the first supercell, and the charges that came out stable, except those whose energy is only an estimate. Each functional relaxes from the last one's structure, and stops once it's predicted to gain under 8 meV more (16 in r²SCAN, after its first step), so distances may be a few hundredths of an Å off its own minimum, or still the last one's. One k-point can split bonds that should be equal, by as much as 6% for a soft centre in a narrow gap, and so a splitting of that size doesn't show a real distortion. A guest's move off its site may be false too. Orbitals are Kohn–Sham ones at the supercell's one k-point, which misses the band edges, and count from that functional's own valence-band top with no correction for the cell's charge, so they aren't transition levels. The nearest atoms needn't all be bonded.", "host_band_edges_on_r²SCAN's_structure_with_the_mean_potentials_aligned": {"r²SCAN": {"valence_band_top_eV": 0.0, "conduction_band_bottom_eV": 7.15}, "HSE06": {"valence_band_top_eV": -0.88, "conduction_band_bottom_eV": 7.23}}, "r²SCAN": {"moments_and_shares": "within VASP's atomic spheres", "nearest_atoms_of_the_replaced_atom_Å": {"O": [1.86, 1.86, 1.86, 1.97, 1.97, 1.97]}, "by_charge": {"+2": {"is_settled": false, "no_atom_moved_in_this_functional": true, "nearest_atoms_Å": {"O": [1.98, 1.98, 1.98, 1.99, 2.0, 2.0]}, "guest_off_its_site_Å": 0.08, "largest_move_of_a_host_atom_Å": 0.18, "the_cell's_moment_μB": 0, "highest_filled_orbital": {"eV": -0.23, "percent_on_the_guest": 0}, "lowest_empty_orbital": {"eV": 1.93, "percent_on_the_guest": 44}}, "+1": {"is_settled": false, "nearest_atoms_Å": {"O": [1.98, 2.0, 2.02, 2.03, 2.1, 2.17]}, "guest_off_its_site_Å": 0.02, "largest_move_of_a_host_atom_Å": 0.25, "the_cell's_moment_μB": 1, "moment_on_the_guest_μB": 0.4, "highest_filled_orbital": {"eV": 1.53, "percent_on_the_guest": 41}, "lowest_empty_orbital": {"eV": 2.28, "percent_on_the_guest": 46}}, "0": {"is_settled": false, "no_atom_moved_in_this_functional": true, "nearest_atoms_Å": {"O": [2.06, 2.06, 2.06, 2.18, 2.18, 2.18]}, "guest_off_its_site_Å": 0.07, "largest_move_of_a_host_atom_Å": 0.24, "the_cell's_moment_μB": 2, "moment_on_the_guest_μB": 0.91, "highest_filled_orbital": {"eV": 1.85, "percent_on_the_guest": 44}, "lowest_empty_orbital": {"eV": 3.15, "percent_on_the_guest": 53}}, "-1": {"is_settled": false, "nearest_atoms_Å": {"O": [2.05, 2.06, 2.11, 2.27, 2.36, 2.42]}, "guest_off_its_site_Å": 0.29, "largest_move_of_a_host_atom_Å": 0.4, "the_cell's_moment_μB": 1, "moment_on_the_guest_μB": 0.53, "highest_filled_orbital": {"eV": 2.76, "percent_on_the_guest": 57}, "lowest_empty_orbital": {"eV": 3.35, "percent_on_the_guest": 59}}, "-2": {"is_settled": false, "nearest_atoms_Å": {"O": [2.08, 2.08, 2.08, 2.66, 2.66, 2.67]}, "guest_off_its_site_Å": 0.69, "largest_move_of_a_host_atom_Å": 0.42, "the_cell's_moment_μB": 0, "highest_filled_orbital": {"eV": 2.93, "percent_on_the_guest": 66}, "lowest_empty_orbital": {"eV": 7.49, "percent_on_the_guest": 37}}, "-4": {"is_settled": false, "nearest_atoms_Å": {"O": [2.31, 2.32, 2.66, 2.68, 2.68, 2.69, 2.75, 2.82], "Al": [2.34, 2.47, 2.55]}, "guest_off_its_site_Å": 1.12, "largest_move_of_a_host_atom_Å": 1.91, "the_cell's_moment_μB": 0, "highest_filled_orbital": {"eV": 3.26, "percent_on_the_guest": 43}, "lowest_empty_orbital": {"eV": 8.06, "percent_on_the_guest": 13}}}}, "HSE06": {"moments_and_shares": "Hirshfeld's and Voronoi's, in our DFT code", "nearest_atoms_of_the_replaced_atom_Å": {"O": [1.86, 1.86, 1.86, 1.97, 1.97, 1.97]}, "by_charge": {"+2": {"is_settled": false, "nearest_atoms_Å": {"O": [1.96, 1.96, 1.96, 1.97, 1.97, 1.97]}, "guest_off_its_site_Å": 0.09, "largest_move_of_a_host_atom_Å": 0.19, "the_cell's_moment_μB": 0, "highest_filled_orbital": {"eV": -0.24, "percent_on_the_guest": 0}, "lowest_empty_orbital": {"eV": 3.39, "percent_on_the_guest": 39}}, "+1": {"is_settled": false, "nearest_atoms_Å": {"O": [1.97, 1.98, 2.01, 2.02, 2.11, 2.15]}, "guest_off_its_site_Å": 0.03, "largest_move_of_a_host_atom_Å": 0.24, "the_cell's_moment_μB": 1, "moment_on_the_guest_μB": 0.4, "highest_filled_orbital": {"eV": 1.47, "percent_on_the_guest": 33}, "lowest_empty_orbital": {"eV": 3.66, "percent_on_the_guest": 42}}, "0": {"is_settled": false, "nearest_atoms_Å": {"O": [2.05, 2.05, 2.05, 2.16, 2.16, 2.16]}, "guest_off_its_site_Å": 0.06, "largest_move_of_a_host_atom_Å": 0.23, "the_cell's_moment_μB": 2, "moment_on_the_guest_μB": 0.95, "highest_filled_orbital": {"eV": 1.84, "percent_on_the_guest": 36}, "lowest_empty_orbital": {"eV": 4.47, "percent_on_the_guest": 48}}, "-1": {"is_settled": false, "nearest_atoms_Å": {"O": [2.03, 2.06, 2.12, 2.24, 2.33, 2.41]}, "guest_off_its_site_Å": 0.26, "largest_move_of_a_host_atom_Å": 0.39, "the_cell's_moment_μB": 1, "moment_on_the_guest_μB": 0.56, "highest_filled_orbital": {"eV": 2.71, "percent_on_the_guest": 46}, "lowest_empty_orbital": {"eV": 4.76, "percent_on_the_guest": 55}}, "-2": {"is_settled": false, "nearest_atoms_Å": {"O": [2.07, 2.07, 2.07, 2.65, 2.66, 2.66]}, "guest_off_its_site_Å": 0.68, "largest_move_of_a_host_atom_Å": 0.41, "the_cell's_moment_μB": 0, "highest_filled_orbital": {"eV": 2.88, "percent_on_the_guest": 56}, "lowest_empty_orbital": {"eV": 8.69}}, "-4": {"is_settled": false, "nearest_atoms_Å": {"O": [2.28, 2.29, 2.67, 2.68, 2.7, 2.71, 2.74, 2.83], "Al": [2.36, 2.49, 2.57]}, "guest_off_its_site_Å": 1.09, "largest_move_of_a_host_atom_Å": 1.91, "the_cell's_moment_μB": 0, "highest_filled_orbital": {"eV": 3.6, "percent_on_the_guest": 32}, "lowest_empty_orbital": {"eV": 9.0, "percent_on_the_guest": 8}}}}, "DD-RSH-CAM": {"moments_and_shares": "Hirshfeld's and Voronoi's, in our DFT code", "nearest_atoms_of_the_replaced_atom_Å": {"O": [1.86, 1.86, 1.86, 1.97, 1.97, 1.97]}, "by_charge": {"+2": {"is_settled": false, "nearest_atoms_Å": {"O": [1.95, 1.95, 1.95, 1.95, 1.95, 1.95]}, "guest_off_its_site_Å": 0.1, "largest_move_of_a_host_atom_Å": 0.2, "the_cell's_moment_μB": 0, "highest_filled_orbital": {"eV": -0.26, "percent_on_the_guest": 0}, "lowest_empty_orbital": {"eV": 5.56, "percent_on_the_guest": 40}}, "+1": {"is_settled": false, "nearest_atoms_Å": {"O": [1.96, 1.96, 1.98, 1.98, 2.11, 2.14]}, "guest_off_its_site_Å": 0.04, "largest_move_of_a_host_atom_Å": 0.23, "the_cell's_moment_μB": 1, "moment_on_the_guest_μB": 0.41, "highest_filled_orbital": {"eV": 1.34, "percent_on_the_guest": 31}, "lowest_empty_orbital": {"eV": 5.82, "percent_on_the_guest": 44}}, "0": {"is_settled": false, "nearest_atoms_Å": {"O": [2.05, 2.05, 2.05, 2.14, 2.14, 2.14]}, "guest_off_its_site_Å": 0.05, "largest_move_of_a_host_atom_Å": 0.22, "the_cell's_moment_μB": 2, "moment_on_the_guest_μB": 0.99, "highest_filled_orbital": {"eV": 1.6, "percent_on_the_guest": 32}, "lowest_empty_orbital": {"eV": 6.74, "percent_on_the_guest": 50}}, "-1": {"is_settled": false, "nearest_atoms_Å": {"O": [2.03, 2.06, 2.13, 2.23, 2.3, 2.4]}, "guest_off_its_site_Å": 0.24, "largest_move_of_a_host_atom_Å": 0.39, "the_cell's_moment_μB": 1, "moment_on_the_guest_μB": 0.6, "highest_filled_orbital": {"eV": 2.71, "percent_on_the_guest": 43}, "lowest_empty_orbital": {"eV": 7.11, "percent_on_the_guest": 59}}, "-2": {"is_settled": false, "nearest_atoms_Å": {"O": [2.08, 2.08, 2.08, 2.64, 2.64, 2.65]}, "guest_off_its_site_Å": 0.66, "largest_move_of_a_host_atom_Å": 0.41, "the_cell's_moment_μB": 0, "highest_filled_orbital": {"eV": 2.92, "percent_on_the_guest": 55}, "lowest_empty_orbital": {"eV": 10.74}}, "-4": {"is_settled": false, "nearest_atoms_Å": {"O": [2.29, 2.3, 2.67, 2.68, 2.68, 2.71, 2.74, 2.82], "Al": [2.37, 2.5, 2.58]}, "guest_off_its_site_Å": 1.1, "largest_move_of_a_host_atom_Å": 1.91, "the_cell's_moment_μB": 0, "highest_filled_orbital": {"eV": 4.23, "percent_on_the_guest": 32}, "lowest_empty_orbital": {"eV": 10.96, "percent_on_the_guest": 7}}}}}, "structure": {"host": {"relaxed_in": "r²SCAN", "relaxed_by": "our DFT code", "cell": {"a": 4.759, "c": 12.996}, "sites": [["Al", "12c", 0, 0, 0.1481], ["O", "18e", 0.3064, 0, 0.25]], "starting_structure": "a measured one from the Crystallography Open Database"}, "defect_in_r²SCAN": {"supercell_vectors_Å": [[-4.759, -8.244, 0.0], [-9.519, 0.0, 0.0], [-4.759, -2.748, -8.664]], "the_16_nearest_atoms_from_the_guest_by_charge_Å": {"+2, not settled": [["O", 0.95, 1.46, -0.92], ["O", -1.75, 0.1, -0.92], ["O", 0.79, -1.56, -0.92], ["O", 1.51, 0.06, 1.3], ["O", -0.71, -1.33, 1.31], ["O", -0.8, 1.28, 1.31], ["Al", -0.01, 0.0, 2.75], ["Al", 2.46, 1.44, 0.4], ["Al", 0.01, -2.86, 0.4], ["Al", -2.48, 1.41, 0.4], ["O", 3.09, 0.13, -0.91], ["O", -1.44, -2.74, -0.91], ["O", -1.66, 2.62, -0.91], ["Al", 2.43, -1.37, -1.79], ["Al", -0.03, 2.79, -1.79], ["Al", -2.41, -1.42, -1.79]], "+1, not settled": [["O", 0.81, -1.58, -0.89], ["O", 1.0, 1.5, -0.88], ["O", -0.78, 1.3, 1.34], ["O", -0.7, -1.33, 1.37], ["O", -1.89, 0.14, -0.9], ["O", 1.59, 0.08, 1.48], ["Al", 0.04, 0.0, 2.74], ["Al", 0.02, -2.82, 0.47], ["Al", -2.46, 1.41, 0.44], ["Al", 2.45, 1.42, 0.49], ["O", -1.44, -2.72, -0.85], ["O", 3.09, 0.13, -0.84], ["O", -1.65, 2.64, -0.85], ["Al", -2.42, -1.39, -1.72], ["Al", 2.44, -1.36, -1.73], ["Al", -0.02, 2.8, -1.73]], "0, not settled": [["O", -1.88, 0.12, -0.82], ["O", 1.04, 1.57, -0.82], ["O", 0.84, -1.69, -0.82], ["O", 1.56, 0.06, 1.52], ["O", -0.83, 1.32, 1.52], ["O", -0.73, -1.38, 1.52], ["Al", 0.0, 0.0, 2.74], ["Al", 2.41, 1.41, 0.56], ["Al", 0.01, -2.79, 0.55], ["Al", -2.43, 1.39, 0.55], ["O", 3.1, 0.12, -0.76], ["O", -1.45, -2.74, -0.76], ["O", -1.65, 2.63, -0.76], ["Al", 2.42, -1.38, -1.64], ["Al", -2.41, -1.41, -1.64], ["Al", -0.01, 2.79, -1.64]], "-1, not settled": [["O", 0.88, -1.74, -0.62], ["O", 1.14, 1.62, -0.6], ["O", -2.03, 0.09, -0.59], ["O", -0.79, 1.3, 1.68], ["O", -0.71, -1.42, 1.75], ["O", 1.62, 0.04, 1.8], ["Al", -2.4, 1.34, 0.77], ["Al", 0.04, -0.04, 2.85], ["Al", 2.4, 1.34, 0.8], ["Al", 0.03, -2.78, 0.78], ["Al", 0.02, 2.76, -1.41], ["O", -1.63, 2.6, -0.55], ["O", -0.71, 1.45, -2.68], ["Al", -2.41, -1.43, -1.42], ["O", -0.91, -1.39, -2.69], ["O", -1.43, -2.76, -0.55]], "-2, not settled": [["O", -2.07, 0.12, -0.17], ["O", 1.14, 1.73, -0.17], ["O", 0.93, -1.86, -0.17], ["O", -0.82, 1.34, 2.15], ["O", 1.57, 0.03, 2.15], ["O", -0.75, -1.38, 2.15], ["O", 1.67, -0.11, -2.3], ["O", -0.75, 1.49, -2.31], ["O", -0.92, -1.4, -2.31], ["Al", 2.34, 1.35, 1.2], ["Al", -2.34, 1.35, 1.2], ["Al", 0.0, -2.71, 1.2], ["Al", -0.01, 2.79, -1.0], ["Al", 2.43, -1.39, -1.0], ["Al", -2.42, -1.41, -1.0], ["O", 3.1, 0.11, -0.15]], "-4, not settled": [["O", -2.26, -0.44, -0.04], ["O", 0.41, -2.28, 0.02], ["Al", -0.31, 2.26, -0.55], ["Al", 1.98, 0.77, -1.25], ["Al", 1.85, 0.82, 1.55], ["O", 0.62, 2.27, 1.24], ["O", 1.11, -0.63, 2.36], ["O", 1.32, -0.73, -2.22], ["O", -1.21, 0.96, -2.21], ["O", -1.25, 0.72, 2.34], ["O", 2.77, -0.5, 0.0], ["Al", 1.98, -1.96, -0.8], ["Al", -0.38, -0.56, -2.88], ["O", -2.09, 2.12, 0.03], ["O", -1.26, -1.95, -2.07], ["Al", -2.72, 0.74, 1.34]]}}}, "notes": {"on all the methods": ["Charges from +2 to −4 were calculated, in a supercell of 80 atoms whose images lie 9.5 Å apart. There, at one mean-value k-point, away from Γ, VASP relaxed 36 defect structures with PBEsol, and then, with r²SCAN, the best at each charge that the defect held. A relaxation stops, often at its first step in the second functional, once it is predicted to gain under 4 meV more in the first or 8 meV in the second (16 after its first step), and that gain is counted. One that runs out of steps may have up to 50 meV left. The size correction (after Kumagai and Oba) uses a static permittivity of 9.4 to 11.4 by axis.", "An electron that might trap itself beside it wasn't sought.", "Only the nearest neighbours are listed, so longer bonds may be left out.", "Every value leaves out spin–orbit coupling, which in r²SCAN hardly changes the host's gap. It is strong in the 5d shell of Au, so any level or spin that involves that shell is less sure.", "The host was relaxed with its symmetry kept. On a coarser k-mesh that both codes took, VASP's gap with the supercell's PAW files differs from our DFT code's in HSE06 by −0.025 eV (−0.3%), and in DD-RSH-CAM by −0.117 eV (−1.2%). The conduction-band bottom is set by our DFT code's gap, so depths below it from VASP's cells would change by as much against VASP's own.", "DD-RSH-CAM's share of exact exchange comes from the electronic permittivity in r²SCAN, and wasn't made self-consistent. Fitted to the screening in the random-phase approximation on r²SCAN's bands, its inverse range is 1.56 Å⁻¹.", "The search can miss a lower structure. In the quickest 59 settled defects of a random sample, twelve further random starting structures at each charge that they held lowered the least energy at some Fermi level by over 0.1 eV in 8, in r²SCAN's first supercell, and by up to 1.3 eV (26% of that gap). This record's search had no such random structures.", "To scale any error here, 0.1 eV is 1.2% of this crystal's gap in HSE06. The tests and other runs of ours that the methods' notes cite mostly used earlier builds of the programs."], "on r²SCAN": ["The band edges are HSE06's, by our DFT code, 8.1 eV apart, with the top placed by VASP. Aligned by the mean electrostatic potential, HSE06's valence-band top lies 0.88 eV below r²SCAN's, and its conduction-band bottom 0.07 eV above r²SCAN's, whose gap is 7.15 eV with the supercell's settings. Unless it is said below, a deep level stays put while those edges move, so its depth changes by that edge's shift.", "The defect's levels aren't settled, since at a charge of 0 a run didn't finish or didn't settle.", "The study goes on without counting those runs of the defect, so none of the numbers below is settled. As the Fermi level rises through the gap, the defect's charge goes from +2 to +1, then 0, then −1, then −2, then −4. (+2/+1) lies 1.96 eV above the valence-band top and 6.15 eV below the conduction-band bottom. (+1/0) lies 2.71 eV above the valence-band top and 5.40 eV below the conduction-band bottom. (0/−1) lies 4.04 eV above the valence-band top and 4.07 eV below the conduction-band bottom. (−1/−2) lies 4.53 eV above the valence-band top and 3.58 eV below the conduction-band bottom. (−2/−4) lies 7.71 eV above the valence-band top and 0.40 eV below the conduction-band bottom. It takes more than one electron at once (negative U), and there the charge −3 lies 1.00 eV higher.", "At a charge of 0, with two unpaired electrons and 47% of the atoms' spin on one Au, it has 6 O at 2.06 to 2.18 Å, where Al had 6 O at 1.86 to 1.97 Å. At a charge of −1, with one unpaired electron and 54% of the atoms' spin on one Au, it has 6 O at 2.05 to 2.42 Å, where Al had 6 O at 1.86 to 1.97 Å, and lies 0.3 Å off the site. At a charge of +1, with one unpaired electron and 82% of the atoms' spin on one Au and two O, it has 6 O at 1.98 to 2.17 Å, where Al had 6 O at 1.86 to 1.97 Å. At a charge of +2, it has 6 O at 1.99 Å, where Al had 6 O at 1.86 to 1.97 Å. At a charge of −2, it has 3 O at 2.08 Å, where Al had 6 O at 1.86 to 1.97 Å (of which 3 O are now 2.66 Å away), and lies 0.7 Å off the site.", "Formation energy, not settled: 4.51 eV with the Fermi level in mid-gap (−0.15 eV at the valence-band top and −3.94 eV at the conduction-band bottom), under the conditions of growth that favour the defect most, with chemical potentials, counted from the elements at 0 K, of 0.00 eV for Au and −6.62 eV for Al, in equilibrium with elemental Au and O₂ gas at 1000 K and 1 bar. Where the energy is below zero, the defect would form until it had moved the Fermi level.", "At a charge of 0 the defect can capture an electron from the conduction-band bottom, which frees 4.07 eV. Its luminescence isn't settled, since its levels aren't, so these numbers are only for information. The atoms then move, by 3.2 amu^½ Å in mass-weighted distance, and give 1.33 eV to phonons, so the emission peaks at 2.74 eV. Of that relaxation, 0.46 eV is the correction for the cell's size, mostly for the ions' polarisation beyond it. The motion and its forces are only those within the cell. By the forces that set off that motion, the phonons' mean energy is 80 meV, and so the Huang–Rhys factor is 17. That makes the band 0.77 eV wide at half its height in the cold, and 0.80 eV at 300 K. The two states' parabolas cross 1.4 eV up, which is the classical barrier to capture without light. Any error in HSE06's gap passes into these energies.", "At a charge of 0 at least one starting structure didn't settle, or moved atoms too far out for this cell, and is left out. Where Au has a partly filled d or f shell, its levels are less sure, since r²SCAN misplaces such a shell.", "The chemical potentials rest on energies at 0 K in r²SCAN, by our DFT code, of the elements, the host and any competing phases, each relaxed within its symmetry and searched for lower magnetic states in small cells. Those phases were picked from lists of known and predicted crystals by earlier calculations and learned potentials' estimates, so one may have been missed. Unmeasured cells that seem to be only the host with a little of the guest weren't counted."], "on HSE06": ["The defect's levels aren't settled, since at a charge of 0 a run didn't finish or didn't settle. The study goes on without counting those runs of the defect, so none of the numbers below is settled.", "Our DFT code then relaxed the perfect cell and seven of the defect's structures in HSE06, on the same lattice. The perfect cell's atoms hardly moved. The valence-band top and the gap of 8.12 eV are HSE06's by our DFT code for the crystal's own cell, whose atoms were relaxed likewise, but on a k-mesh and with its symmetry kept. That widened the gap by 0.01 eV.", "At each structure's end our DFT code searched for a lower electronic state, with the net spin free. The atoms were held in that search, so it can miss a state that is lower only once they have moved. For the states that count it found none more than 0.03 eV lower.", "As the Fermi level rises through the gap, the defect's charge goes from +2 to +1, then 0, then −1, then −2, then −4. (+2/+1) lies 1.82 eV above the valence-band top and 6.30 eV below the conduction-band bottom. (+1/0) lies 2.53 eV above the valence-band top and 5.59 eV below the conduction-band bottom. (0/−1) lies 3.77 eV above the valence-band top and 4.35 eV below the conduction-band bottom. (−1/−2) lies 4.29 eV above the valence-band top and 3.83 eV below the conduction-band bottom. (−2/−4) lies 7.67 eV above the valence-band top and 0.45 eV below the conduction-band bottom. It takes more than one electron at once (negative U), and there the charge −3 lies 1.05 eV higher.", "Counting from the valence-band top, the study from r²SCAN's energies, in HSE06's gap of 8.11 eV on r²SCAN's structure, has (+2/+1) at 1.96 eV; (+1/0) at 2.71 eV; (0/−1) at 4.04 eV; (−1/−2) at 4.53 eV; (−2/−4) at 7.71 eV.", "At a charge of 0, with two unpaired electrons and 47% of the atoms' spin on one Au, it has 6 O at 2.05 to 2.16 Å, where Al had 6 O at 1.86 to 1.97 Å. At a charge of +1, with one unpaired electron and 81% of the atoms' spin on one Au and two O, it has 6 O at 1.97 to 2.15 Å, where Al had 6 O at 1.86 to 1.97 Å. At a charge of −1, with one unpaired electron and 56% of the atoms' spin on one Au, it has 6 O at 2.03 to 2.41 Å, where Al had 6 O at 1.86 to 1.97 Å, and lies 0.3 Å off the site. At a charge of +2, it has 6 O at 1.96 Å, where Al had 6 O at 1.86 to 1.97 Å. At a charge of −2, it has 3 O at 2.07 Å, where Al had 6 O at 1.86 to 1.97 Å (of which 3 O are now 2.66 Å away), and lies 0.7 Å off the site.", "The defect's own relaxation in HSE06 gained 0.05 eV at +2, 0.04 eV at +1, 0.02 eV at 0, 0.02 eV at −1, 0.01 eV at −2, 0.01 eV at −3 and 0.02 eV at −4.", "At a charge of −2 the defect can capture a hole from the valence-band top, which frees 4.29 eV. Its luminescence isn't settled, since its levels aren't, so these numbers are only for information. The atoms then move, by 5.8 amu^½ Å in mass-weighted distance, and give 1.44 eV to phonons, so the emission peaks at 2.85 eV. Of that relaxation, 0.51 eV is the correction for the cell's size, mostly for the ions' polarisation beyond it. The motion and its forces are only those within the cell. By the forces that set off that motion, the phonons' mean energy is 64 meV, and so the Huang–Rhys factor is 22. That makes the band 0.72 eV wide at half its height in the cold, and 0.78 eV at 300 K. The two states' parabolas cross 1.4 eV up, which is the classical barrier to capture without light. Any error in HSE06's gap passes into these energies.", "At a charge of 0 at least one starting structure didn't settle, or moved atoms too far out for this cell, and is left out. Where Au has a partly filled d or f shell, its levels are less sure, since its starting structures and spins come from semilocal functionals, and a hybrid too can misplace such a shell."], "on DD-RSH-CAM": ["The defect's levels aren't settled, since at a charge of 0 a run didn't finish or didn't settle. The study goes on without counting those runs of the defect, so none of the numbers below is settled.", "Our DFT code then relaxed the perfect cell and seven of the defect's structures in DD-RSH-CAM, on the same lattice. The perfect cell's atoms hardly moved. The valence-band top and the gap of 9.99 eV are DD-RSH-CAM's by our DFT code for the crystal's own cell, whose atoms were relaxed likewise, but on a k-mesh and with its symmetry kept. That widened the gap by 0.01 eV. DD-RSH-CAM's share of exact exchange falls from 100% at short range to 32% at long range, which is the inverse of the crystal's electronic permittivity, and is half way between at 0.3 Å.", "At each structure's end our DFT code searched for a lower electronic state, with the net spin free. The atoms were held in that search, so it can miss a state that is lower only once they have moved. For the states that count it found none more than 0.03 eV lower.", "As the Fermi level rises through the gap, the defect's charge goes from +2 to +1, then 0, then −1, then −2, then −4. (+2/+1) lies 2.80 eV above the valence-band top and 7.19 eV below the conduction-band bottom. (+1/0) lies 3.38 eV above the valence-band top and 6.61 eV below the conduction-band bottom. (0/−1) lies 4.87 eV above the valence-band top and 5.12 eV below the conduction-band bottom. (−1/−2) lies 5.46 eV above the valence-band top and 4.53 eV below the conduction-band bottom. (−2/−4) lies 9.19 eV above the valence-band top and 0.80 eV below the conduction-band bottom. It takes more than one electron at once (negative U), and there the charge −3 lies 1.03 eV higher.", "Counting from the valence-band top, the study from r²SCAN's energies, in HSE06's gap of 8.1 eV, has (+2/+1) at 1.96 eV; (+1/0) at 2.71 eV; (0/−1) at 4.04 eV; (−1/−2) at 4.53 eV; (−2/−4) at 7.71 eV. That puts (+2/+1) 6.15 eV, (+1/0) 5.40 eV, (0/−1) 4.07 eV, (−1/−2) 3.58 eV and (−2/−4) 0.40 eV below HSE06's conduction-band bottom.", "At a charge of 0, with two unpaired electrons and 49% of the atoms' spin on one Au, it has 6 O at 2.05 to 2.14 Å, where Al had 6 O at 1.86 to 1.97 Å. At a charge of +1, with one unpaired electron and 84% of the atoms' spin on one Au and two O, it has 6 O at 1.96 to 2.14 Å, where Al had 6 O at 1.86 to 1.97 Å. At a charge of −1, with one unpaired electron and 58% of the atoms' spin on one Au, it has 6 O at 2.03 to 2.40 Å, where Al had 6 O at 1.86 to 1.97 Å. At a charge of +2, it has 6 O at 1.95 Å, where Al had 6 O at 1.86 to 1.97 Å. At a charge of −2, it has 3 O at 2.08 Å, where Al had 6 O at 1.86 to 1.97 Å (of which 3 O are now 2.64 Å away), and lies 0.7 Å off the site.", "The defect's own relaxation in DD-RSH-CAM gained 0.13 eV at +2, 0.09 eV at +1, 0.04 eV at 0, 0.04 eV at −1, 0.03 eV at −2, 0.05 eV at −3 and 0.08 eV at −4.", "At a charge of 0 the defect can capture an electron from the conduction-band bottom, which frees 5.12 eV. Its luminescence isn't settled, since its levels aren't, so these numbers are only for information. The atoms then move, by 2.8 amu^½ Å in mass-weighted distance, and give 1.50 eV to phonons, so the emission peaks at 3.62 eV. Of that relaxation, 0.48 eV is the correction for the cell's size, mostly for the ions' polarisation beyond it. The motion and its forces are only those within the cell. By the forces that set off that motion, the phonons' mean energy is 84 meV, and so the Huang–Rhys factor is 18. That makes the band 0.83 eV wide at half its height in the cold, and 0.87 eV at 300 K. The two states' parabolas cross 2.2 eV up, which is the classical barrier to capture without light. Any error in DD-RSH-CAM's gap passes into these energies.", "At a charge of 0 at least one starting structure didn't settle, or moved atoms too far out for this cell, and is left out. Where Au has a partly filled d or f shell, its levels are less sure, since its starting structures and spins come from semilocal functionals, and a hybrid too can misplace such a shell."]}, "run_times": ["HSE06 single point, with a search for lower states, in our DFT code (80 atoms): 145 s on 8 vCPUs (AMD EPYC).", "HSE06 relaxation, with a search for lower states, in our DFT code, 9 runs (80 atoms): 60 to 1,067 s each on 8 vCPUs (AMD EPYC, Intel Xeon).", "HSE06 band edges of the host in our DFT code (10 atoms): 10 s on 16 vCPUs (AMD EPYC).", "HSE06 relaxation of the host's own cell in our DFT code (10 atoms): 27 s on 8 vCPUs (Intel Xeon).", "HSE06 band edges of the host in our DFT code (10 atoms): 23 s on 8 vCPUs (AMD EPYC).", "DD-RSH-CAM single point, with a search for lower states, in our DFT code (80 atoms): 190 s on 8 vCPUs (AMD EPYC).", "DD-RSH-CAM relaxation, with a search for lower states, in our DFT code, 9 runs (80 atoms): 142 to 1,257 s each on 8 vCPUs (AMD EPYC, Intel Xeon).", "DD-RSH-CAM band edges of the host in our DFT code (10 atoms): 16 s on 16 vCPUs (AMD EPYC).", "DD-RSH-CAM relaxation of the host's own cell in our DFT code (10 atoms): 128 s on 8 vCPUs (Intel Xeon).", "DD-RSH-CAM band edges of the host in our DFT code (10 atoms): 110 s on 8 vCPUs (Intel Xeon).", "HSE06 single point, with a search for lower states, in our DFT code (80 atoms): 24 s on one H200.", "DD-RSH-CAM single point, with a search for lower states, in our DFT code (80 atoms): 52 s on one H200."]}